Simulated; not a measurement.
{"formula": "Sr3CoFe2O9", "space_group": "C2/m", "property": "relaxed structure and formation energy", "method": {"name": "r²SCAN+U (U = 2.3 eV on Co and 2.5 eV on Fe)", "program": "dft", "known_error": "On oxides and halides with a U in our tests, it missed measured formation enthalpies by 0.03 eV per atom and volumes by 1% on average. Its competing phases and elements may have used any of our builds. Put on one zero, their energies agreed within 0.13 meV per atom in nine of ten, but about one magnetic run in fifty ended in another state."}, "notes": ["A learned potential took the relaxation's first steps, and DFT finished it. No distortion of lower symmetry was looked for, except any that an order of spins or orbitals brings, so the crystal may be unstable against one.", "The hull is built from a list of measured and predicted phases of these elements, in the same method. Most of those were relaxed by a learned potential and then loosely by DFT, which in a few left the potential's cell as it was.", "The energies of the metals with a U, and of O₂, F₂ and Cl₂, each have a shift that is fitted to measured formation enthalpies.", "The states at the Fermi level are averaged over about 0.1 eV.", "A label such as Sr1 counts that element's sites, in the structure's order.", "The formation energy is relative to fcc Sr (ferromagnetic in r²SCAN, unlike the real metal; the moments lower that metal by about 8 meV per Sr atom), Co's fitted energy, Fe's fitted energy and O₂'s fitted energy.", "Our list of phases has no other structure of this formula, so none was compared.", "r²SCAN+U can choose the wrong magnetic order, or give one to a crystal that really has none.", "With a U, an order of the d orbitals can distort a crystal far more than it really does."], "caution": "Some of these results are doubtful; see the notes after them.", "structure": {"cell": {"a": 9.408, "b": 5.467, "c": 6.664, "beta": 90.92}, "sites": [["Sr", "2a", 0, 0, 0], ["Sr", "4i", 0.3348, 0, 0.3335], ["Co", "2c", 0, 0, 0.5], ["Fe", "4i", 0.3336, 0, 0.8335], ["O", "2b", 0, 0.5, 0], ["O", "4e", 0.25, 0.25, 0], ["O", "4i", 0.1528, 0, 0.6656], ["O", "8j", 0.092, 0.2579, 0.331]], "relaxed_in": "r²SCAN+U (U = 2.3 eV on Co and 2.5 eV on Fe)", "before_relaxation": {"source": "a calculated one from the Alexandria database", "space_group": "P-3m1", "cell": {"a": 5.517, "c": 6.74}, "sites": [["Sr", "1a", 0, 0, 0], ["Sr", "2d", "1/3", "2/3", 0.3351], ["Co", "1b", 0, 0, 0.5], ["Fe", "2d", "1/3", "2/3", 0.8324], ["O", "3e", 0.5, 0, 0], ["O", "6i", 0.1647, 0.8353, 0.6631]]}}, "values": {"formation_energy_eV_per_atom": -2.121, "energy_above_hull_meV_per_atom": 21, "band_gap_eV": 0.0, "states_at_fermi_level_per_eV_per_atom": 0.08, "unenhanced_sommerfeld_coefficient_mJ_per_K2_per_mol_of_atoms": 0.18, "density_g_per_cm3": 5.6, "volume_Å3_per_atom": 11.42, "magnetic_order": "ferromagnetic", "kind_of_order_is_decided_in_this_method": true, "net_moment_μB_per_formula_unit": 11.0, "dimensions_of_bonding": 3, "is_polar": false, "nearest_neighbours_Å": {"Co–O": 1.8, "Fe–O": 1.86, "Sr–O": 2.67}, "neighbours": {"Sr1 and Sr2": "12 O at 2.67 to 2.82 Å [SrO₁₂ cuboctahedron]", "Co": "6 O (2 at 1.80 and 4 at 2.01 Å) [CoO₆ octahedron, uneven bonds]", "Fe": "6 O at 1.86 to 2.02 Å [FeO₆ octahedron]", "O1 and O2": "2 Fe at 1.90 to 1.94 Å (180° apart) and 4 Sr at 2.72 to 2.73 Å", "O3 and O4": "1 Co at 1.80 to 2.01 Å, 1 Fe at 1.86 to 2.02 Å (Co–O–Fe 176°) and 4 Sr at 2.67 to 2.82 Å"}, "shortest_distances_of_other_pairs_Å": {"Sr–Co": 3.33, "Sr–Fe": 3.33, "Sr–Sr": 3.79, "Fe–Fe": 3.81, "Co–Fe": 3.82}, "lowest_mixture_of_other_formulas": [{"formula": "Sr4Fe3O10", "space_group": "I4/mmm", "share_of_atoms": 0.378, "formation_energy_eV_per_atom": -2.356, "structure_is_from": "Alexandria"}, {"formula": "SrFeO3", "space_group": "Pm-3m", "share_of_atoms": 0.333, "formation_energy_eV_per_atom": -2.236, "structure_is_from": "the Materials Project"}, {"formula": "SrCo3O6", "space_group": "C2", "share_of_atoms": 0.222, "formation_energy_eV_per_atom": -1.619, "structure_is_by_analogy": true}, {"formula": "SrO2", "space_group": "C2/c", "share_of_atoms": 0.067, "formation_energy_eV_per_atom": -2.196, "structure_is_from": "OQMD"}], "energy_above_that_mixture_meV_per_atom": 21}, "notes_on_the_results": {"notes": ["The crystal's relaxation began in space group P-3m1 with 15 atoms in the primitive cell, and didn't keep that symmetry.", "Through its 12 O, Sr1 shares faces with 6 Sr, 2 Co and 6 Fe, and corners with 12 Sr. Through its 12 O, Sr2 shares faces with 6 Sr, 3 Co and 5 Fe, and corners with 12 Sr. Through its 6 O, Co shares faces with 8 Sr, and corners with 6 Fe. Through its 6 O, Fe shares faces with 8 Sr, and corners with 3 Co and 3 Fe (Fe–O–Fe 180°).", "The SrO₂ in the mixture lies 9 meV per atom below a measured form, which is in space group I4/mmm (COD 1010114).", "Occupations of the d shells' natural orbitals, out of 1 for each spin, with U = 2.3 eV on Co and 2.5 eV on Fe: Co, majority 1.00 × 3, 0.94, 0.86 and minority 0.99, 0.38, 0.29, 0.28, 0.20; Fe, majority 1.00 × 3, 0.88, 0.83 and minority 0.31, 0.27, 0.19, 0.18 × 2.", "The electrons with a U may settle in several states, and this is the lowest that a search found in this cell. The orbitals with a U have less symmetry than the starting structure, and the atoms were free to follow.", "Its electrons could fill whole bands, but these overlap the next by at least 1.05 eV.", "The crystal comes out as a metal with its U, which suits insulators: a U favours moments, and an order of charges or orbitals that would open a gap can be missed."]}, "run_times": {"relaxation_and_ground_state": ["The learned potential PET-OMat, first guess at the structure, which DFT may not use (15 atoms): 11 s on 4 vCPUs (AMD EPYC).", "r²SCAN+U single point, 20 runs (15 atoms): from 13 s (36 k-points, spin-polarised, light settings) to 2.3 min (72 k-points, spin-polarised) on 4 vCPUs (AMD EPYC), summing to 13 min.", "r²SCAN+U single point, 16 runs (spin-polarised): from 10 s (15 atoms, 144 k-points, light settings) to 49 s (30 atoms, 288 k-points) on 16 vCPUs (AMD EPYC), summing to 5.3 min.", "r²SCAN+U search for the lowest filling of the orbitals, 3 runs (15 atoms, 18 k-points, spin-polarised, light settings): 11 s to 3.8 min each on 4 vCPUs (AMD EPYC), summing to 5.7 min.", "r²SCAN+U relaxation, 7 runs (spin-polarised): from 34 s (30 atoms, 60 k-points, 7 steps) to 2.2 min (30 atoms, 120 k-points, 10 steps) on 16 vCPUs (AMD EPYC), summing to 6.3 min.", "r²SCAN+U single point with band energies, 2 runs (15 atoms, 576 k-points, spin-polarised): 31 s (bands at 26 k-points) and 46 s (bands at 320 k-points) on 16 vCPUs (AMD EPYC).", "Together these used 4.7 vCPU-hours."]}}